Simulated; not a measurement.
{"formula": "Zr2TiNi3PdAs4", "space_group": "Pm", "property": "Seebeck coefficient against doping and temperature", "of": {"carriers": "holes"}, "method": {"name": "Boltzmann equation at a constant relaxation time, on r²SCAN's bands with spin–orbit coupling", "program": "The DFT code and BoltzTraP2 26.3.1", "known_error": "In our tests on six undoped semimetals at 300 K, it had the wrong sign in four, and missed the measured coefficients by 9 to 177 μV/K. In later tests with the DFT code on ScAs and WSi₂, whose bands overlap by over 1 eV, it had the right signs, and missed their small coefficients by up to 7 μV/K. Our only test on a doped crystal whose bands overlap by over 0.1 eV in r²SCAN was Cu₃SbSe₄, which is really a semiconductor, and there it missed measured coefficients by up to 340 μV/K."}, "notes": ["BoltzTraP2 interpolated the bands from 654 k-points that symmetry leaves distinct, and misses further points near the edges by about 2 meV.", "Each mass is that of one parabolic band with as many holes and the same conductivity or Seebeck coefficient. Those are of the holes alone, and count the undoped crystal's own among them.", "The values without an axis are for grains of all orientations side by side. In so low a symmetry the axes are the conductivity's principal ones, which are found anew at each doping and temperature.", "While one sign of carrier conducts, the coefficient depends on how the relaxation time changes with energy, and not on its length. The second set of values has scattering in proportion to the density of states, which in doped crystals missed measurements by more, nearly always falling short, and sometimes had the wrong sign. Among undoped semimetals it had the measured sign in CoSi, NbP, NbAs, TaAs and ScAs, but on r²SCAN's bands not in Fe₂VAl.", "Doping only moves the Fermi level in the static crystal's bands, which is crude at 10²¹ per cm³. Phonon drag and polarons are left out, and whether the crystal can be so doped or so heated isn't calculated."], "caution": "Some of these results are doubtful; see the notes after them.", "values": {"net_doping_per_cm3": [1e+18, 1e+19, 1e+20, 1e+21], "seebeck_coefficient_microvolt_per_K": {"300 K": [-3, -3, 5, 34], "600 K": [-10, -9, -3, 32], "900 K": [-13, -13, -10, 16]}, "seebeck_coefficient_with_scattering_by_density_of_states_microvolt_per_K": {"300 K": [13, 12, 6, 9], "600 K": [24, 24, 22, 13], "900 K": [26, 26, 25, 14]}, "seebeck_coefficient_by_axis_microvolt_per_K": {"best conducting": {"300 K": [9, 9, 13, 47], "600 K": [25, 25, 30, 52], "900 K": [30, 30, 33, 45]}, "second": {"300 K": [-25, -24, -14, 30], "600 K": [-49, -48, -40, 24], "900 K": [-52, -51, -46, 1]}, "third": {"300 K": [-1, 0, 11, -8], "600 K": [-37, -36, -32, -36], "900 K": [-68, -68, -67, -65]}}, "conductivity_over_relaxation_time_1e18_per_ohm_m_s": {"300 K": [16, 16, 16, 25], "600 K": [20, 20, 20, 25], "900 K": [25, 25, 25, 26]}, "conductivity_over_relaxation_time_by_axis_1e18_per_ohm_m_s": {"best conducting": {"300 K": [25, 25, 26, 43], "600 K": [31, 31, 31, 44], "900 K": [37, 37, 38, 45]}, "second": {"300 K": [15, 15, 15, 22], "600 K": [19, 19, 18, 20], "900 K": [22, 22, 22, 21]}, "third": {"300 K": [8.6, 8.6, 8.7, 11], "600 K": [12, 12, 12, 10], "900 K": [14, 14, 14, 12]}}, "undoped_seebeck_coefficient_microvolt_per_K": {"300 K": -3, "600 K": -10, "900 K": -13}, "undoped_seebeck_coefficient_with_scattering_by_density_of_states_microvolt_per_K": {"300 K": 13, "600 K": 24, "900 K": 26}, "undoped_seebeck_coefficient_by_axis_microvolt_per_K": {"best conducting": {"300 K": 9, "600 K": 25, "900 K": 30}, "second": {"300 K": -25, "600 K": -49, "900 K": -52}, "third": {"300 K": -1, "600 K": -37, "900 K": -68}}, "undoped_conductivity_over_relaxation_time_1e18_per_ohm_m_s": {"300 K": 16, "600 K": 20, "900 K": 25}, "undoped_conductivity_over_relaxation_time_by_axis_1e18_per_ohm_m_s": {"best conducting": {"300 K": 25, "600 K": 31, "900 K": 37}, "second": {"300 K": 15, "600 K": 19, "900 K": 22}, "third": {"300 K": 8.6, "600 K": 12, "900 K": 14}}, "undoped_carriers_of_each_sign_per_cm3": {"300 K": 2.2e+20, "600 K": 4.1e+20, "900 K": 7e+20}, "fermi_level_below_the_valence_band_top_eV": {"300 K": [0.13, 0.13, 0.14, 0.25], "600 K": [0.14, 0.15, 0.15, 0.25], "900 K": [0.16, 0.17, 0.17, 0.25]}, "conductivity_mass_in_electron_masses": {"300 K": [0.79, 0.79, 0.83, 1.2], "600 K": [1.0, 1.0, 1.1, 1.4], "900 K": [1.4, 1.4, 1.4, 1.7]}, "seebeck_mass_in_electron_masses": {"300 K": [1.1, 1.1, 1.1, 1.4], "600 K": [1.2, 1.2, 1.3, 1.1], "900 K": [1.2, 1.2, 1.2, 1.1]}, "highest_power_factor_over_relaxation_time_1e10_W_per_m_K2_s": {"300 K": 3.1, "600 K": 2.5, "900 K": 0.7}, "doping_at_that_power_factor_per_cm3": {"300 K": 9e+20, "600 K": 1e+21, "900 K": 1e+21}, "seebeck_coefficient_at_that_power_factor_microvolt_per_K": {"300 K": 36, "600 K": 32, "900 K": 16}, "overlap_of_these_bands_eV": 0.24}, "structure": {"cell": {"a": 6.405, "b": 3.796, "c": 7.298, "beta": 90.18}, "sites": [["Zr", "1a", 0, 0, 0], ["Zr", "1b", 0.0662, 0.5, 0.3854], ["Ti", "1a", 0.5127, 0, 0.879], ["Ni", "1a", 0.9056, 0, 0.634], ["Ni", "1b", 0.1541, 0.5, 0.7501], ["Ni", "1b", 0.6891, 0.5, 0.1284], ["Pd", "1a", 0.392, 0, 0.2661], ["As", "1a", 0.2934, 0, 0.5959], ["As", "1a", 0.7739, 0, 0.322], ["As", "1b", 0.304, 0.5, 0.0513], ["As", "1b", 0.7734, 0.5, 0.7946]], "relaxed_in": "r²SCAN", "starting_structure": "a calculated one from the Open Quantum Materials Database"}, "ground_state": {"method": "r²SCAN", "program": "dft", "energy_above_hull_meV_per_atom": 28, "magnetic_order": "none"}, "notes_on_the_results": {"notes": ["The undoped crystal's own electrons and holes change the coefficient by 10 μV/K or more up to 10²⁰ per cm³ at 300 K, up to 10²¹ at 600 K and up to 10²¹ at 900 K, and the second set's often at heavier doping and lower temperature too. Those values, of which some even have their sign reversed, hang on the overlap, and on giving electrons and holes the same relaxation time. r²SCAN can close a real gap. HSE06 gives these bands no gap.", "The bands have an overlap of 0.24 eV, against an overlap of 0.26 eV without spin–orbit coupling. A narrow gap or an overlap can change much with the method, and these results with it.", "Within 0.3 eV of their top, the valence bands have maxima at the zone-boundary point k = (0.5, 0, 0) (one valley). Here k is in the reciprocal axes of the conventional cell. Valleys with a barrier of under 15 meV between them count as one.", "If the real crystal has a gap, even HSE06 may leave it too narrow or closed, since the structure was relaxed without one, which can move the bonds that set it.", "The undoped values hang on the overlap, and the coefficient above all on the assumption that electrons and holes have the same relaxation time. At 300, 600 and 900 K the two sets disagree even in its sign, so the bands alone don't settle it.", "The highest power factor is sought among the dopings of 10¹⁷ to 10²¹ per cm³ that give the coefficient the carriers' own sign, and leave the Fermi level within 0.5 eV of the overlap. At 600 and 900 K it is still rising at one of those limits. At 300, 600 and 900 K its coefficient is under 100 μV/K in size, so the carriers' own conduction of heat would leave a poor thermoelectric."]}, "run_times": {"this_property": ["r²SCAN+SOC single point with band energies, 6 runs (11 atoms, 288 k-points): from 55 s (bands at 150 k-points) to 2.2 min (bands at 127 k-points) on 16 vCPUs, summing to 9.1 min.", "BoltzTraP2, band interpolation and Boltzmann transport (11 atoms, 24 bands, 654 irreducible k-points): 45 s on 4 vCPUs (AMD EPYC).", "BoltzTraP2, band interpolation and search for valleys (11 atoms, 24 bands, 654 irreducible k-points): 30 s on 4 vCPUs (AMD EPYC).", "Together these used 2.5 vCPU-hours."]}}